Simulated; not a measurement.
{"formula": "CsRbSiOSeS", "space_group": "C2/m", "property": "Bader charges", "method": {"name": "r²SCAN+rVV10, with Bader's analysis of the density", "program": "our DFT code", "known_error": "In our tests on over 100 crystals, our DFT code's and VASP's mean charges of an element differed by 0.01 e in the median, and by about 0.3 e at most, in perchlorates, where our DFT code's match a calculation with all the electrons."}, "notes": ["A Bader charge is not an oxidation state: in a salt it's usually smaller, and in an alloy it also counts how the atoms share the space.", "Our own script averages the atoms' charges, and gives any maximum of the density on a bond between two like atoms of a non-metal or metalloid to those atoms.", "The remaining notes are on the crystal's structure and ground state.", "The gap in r²SCAN+rVV10 is typically 20 to 30% too narrow, by our tests."], "structure": {"cell": {"a": 14.121, "b": 6.905, "c": 9.563, "beta": 129.8}, "sites": [["Cs", "4i", 0.0654, 0, 0.3009], ["Rb", "4i", 0.3207, 0, 0.2191], ["Si", "4i", 0.4019, 0, 0.8447], ["O", "4g", 0, 0.3278, 0], ["Se", "4i", 0.2215, 0, 0.7848], ["S", "4i", 0.39, 0, 0.6177]], "relaxed_in": "r²SCAN+rVV10", "starting_structure": "a calculated one from the Open Quantum Materials Database"}, "values": {"mean_charges_e": {"Cs": 0.83, "Rb": 0.82, "Si": 2.91, "O": -1.69, "Se": -1.39, "S": -1.47}, "mean_basin_volumes_Å3": {"Cs": 39.0, "Rb": 30.6, "Si": 5.0, "O": 19.3, "Se": 46.1, "S": 37.9}}, "ground_state": {"method": "r²SCAN+rVV10", "program": "our DFT code", "energy_above_hull_meV_per_atom": 61, "magnetic_order": "none"}, "run_times": {"this_property": ["Our DFT code, r²SCAN+rVV10 single point with Bader charges (12 atoms, 120 k-points): 21 s on 16 vCPUs (Intel Xeon)."]}}